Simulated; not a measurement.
{"formula": "BaSnO3", "space_group": "Pm-3m", "property": "sound speeds, the Debye temperature, and rough estimates of the thermal conductivity", "method": {"name": "Christoffel's equation for sound, starting from the crystal as relaxed in r²SCAN", "program": "VASP 6.6.1", "run_in": "r²SCAN", "by_quantity": ["Debye temperature, longitudinal speed of sound, transverse speed of sound: r²SCAN, from the elastic constants"], "in_general": "The elastic constants, from strained cells in the ground state's own method, give the speeds and the Debye temperature. Cahill's model gives the conductivity of a glass, and Slack's formula a rough one for the crystal, with no scattering calculated and the anharmonicity guessed from Poisson's ratio. In our test on 51 measured crystals, with r²SCAN's elastic constants, Slack's was typically off by a factor of 2.6, either way. The ground state's own program gives the stresses. Our own scripts fit the elastic constants to them, and apply the published formulas."}, "values": {"longitudinal_sound_speed_of_a_polycrystal_in_km/s": 6.42, "shear_sound_speed_of_a_polycrystal_in_km/s": 3.79, "Debye_mean_of_the_sound_speeds_in_km/s": 4.2, "highest_sound_speed_in_any_direction_in_km/s": 6.44, "lowest_sound_speed_in_any_direction_in_km/s": 3.75, "acoustic_impedance_of_a_polycrystal_in_MRayl": 45.9, "Debye_temperature_from_the_elastic_constants_in_K": 518, "least_lattice_thermal_conductivity_at_300_K_by_Cahill's_model_in_W/(m_K)": 1.12, "lattice_thermal_conductivity_at_300_K_by_Slack's_formula_in_W/(m_K)": 37.4}, "structure": {"cell": {"a": 4.133}, "sites": [["Ba", "1a", 0, 0, 0], ["Sn", "1b", 0.5, 0.5, 0.5], ["O", "3c", 0, 0.5, 0.5]], "relaxed_in": "r²SCAN", "starting_structure": "a measured one from the Crystallography Open Database"}, "notes_on_the_results": {"notes": ["Sound, from the elastic constants by VASP's r²SCAN: in a polycrystal 6.42 km/s lengthwise and 3.79 in shear, from a bulk modulus of 158 GPa, a shear modulus of 103 GPa and a density of 7.15 g/cm³. Its acoustic impedance is 45.9 MRayl.", "The three waves' speeds in km/s are 6.39, 3.82 and 3.82 along a. Over all directions they range from 3.75 to 6.44.", "Debye temperature: 518 K, from a mean speed of 4.20 km/s, which is over the single crystal's directions and weights the slowest waves most.", "Cahill's model gives 1.12 W/(m K) at 300 K for the conductivity that its lattice would have as a glass, which is roughly the least that it could have.", "Slack's formula gives 37 W/(m K) at 300 K, for 5 atoms in the primitive cell and a Grüneisen parameter of 1.42, which is only guessed from Poisson's ratio, 0.23. No scattering of phonons was calculated."]}, "run_times": {"this_calculation": ["The learned potential PET-OMat, finite-difference Hessian to precondition DFT's relaxation, 2 runs (5 atoms): 1 s each on 4 vCPUs (AMD EPYC).", "VASP, r²SCAN relaxation in a fixed cell for the elastic constants, 2 runs (5 atoms, 256 k-points, 1 step): 47 to 48 s each on 4 vCPUs (AMD EPYC).", "Together these used 6.5 vCPU-minutes."]}}